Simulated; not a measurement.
{"formula": "YFeNiSi2", "space_group": "I-4m2", "property": "electric field gradients and quadrupole couplings", "method": {"name": "r²SCAN", "program": "our DFT code", "known_error": "In our tests on 74 crystals, none a known magnet or with a U, 83 quadrupole couplings lay typically 10% from the measured ones, but small ones can be far off, and in four salts with nearly degenerate d orbitals Fe's Mössbauer splittings were mostly 1.6 to 3 times too large."}, "notes": ["The gradients are for atoms at rest. Vzz is the tensor's principal value of largest size. A coupling is the size of eQVzz/h, for the isotope's tabulated quadrupole moment Q (Stone, IAEA, INDC(NDS)-0833, 2021).", "The gradient at Ni is less sure than the known error says. In our repeats of gradients over 0.3 × 10²¹ V/m² that passed our other checks, our DFT code's and VASP's sizes differed by over a quarter at 17 of 48 sites of Ni and 12 of 44 of Ir, against 4% of all others.", "The gradients are those of the magnetic state, whose order, uneven filling of the orbitals or slight distortion can give a site a gradient or an asymmetry that the structure's symmetry forbids. Where it makes a site's atoms differ, the largest is given. An NQR line leaves out the hyperfine field of that order, which would split it.", "The remaining notes are on the crystal's structure and ground state.", "r²SCAN puts the magnetic metals Cr, Fe and Co too low in energy beside many of their compounds, so one that has been made can seem unstable, most of all where that element is among its competing phases.", "r²SCAN can give a metal moments that are too large, or that the real one lacks, and can choose the wrong order."], "caution": "Some of these results are doubtful; see the notes after them.", "values": {"sites": {"Y": {"Vzz_1e21_V_per_m2": -2.92, "asymmetry": 0.06}, "Fe": {"Vzz_1e21_V_per_m2": 1.56, "asymmetry": 0.44}, "Ni": {"Vzz_1e21_V_per_m2": -0.3, "asymmetry": 0.65, "Vzz_axis": "at right angles to c", "isotope": "61Ni", "quadrupole_coupling_size_MHz": 1.17, "highest_NQR_line_MHz": 0.623}, "Si": {"Vzz_1e21_V_per_m2": 2.54, "asymmetry": 0.72}}}, "structure": {"cell": {"a": 3.969, "c": 9.572}, "sites": [["Y", "2a", 0, 0, 0], ["Fe", "2c", 0, 0.5, 0.25], ["Ni", "2d", 0, 0.5, 0.75], ["Si", "4e", 0, 0, 0.3705]], "relaxed_in": "r²SCAN", "starting_structure": "a calculated one from the Alexandria database"}, "ground_state": {"method": "r²SCAN", "program": "our DFT code", "energy_above_hull_meV_per_atom": 10, "magnetic_order": "antiferromagnetic"}, "notes_on_the_results": {"notes": ["By Löwdin's projections, Ni's d orbitals hold 8.88 electrons, and dxy + dx²−y² − (dxz + dyz)/2 − dz² is +0.02, with z along the axis of Vzz. These counts move charge from anions to cations, so they compare only between sites with like neighbours, and to about 0.03 electron. A positive imbalance makes Vzz more positive, but uneven p orbitals, which aren't counted, often outweigh it.", "At Y, Fe and Si, a coarser mesh of k-points may change the gradient by up to a quarter, or by 0.04 × 10²¹ V/m² where it is small."]}, "run_times": {"this_property": ["Our DFT code, r²SCAN single point with electric field gradients, 2 runs (10 atoms, spin-polarised): 83 s (1,440 k-points) and 1.9 min (2,640 k-points) on 16 vCPUs (AMD EPYC).", "Our DFT code, r²SCAN single point (10 atoms, 588 k-points, spin-polarised): 62 s on 16 vCPUs (AMD EPYC).", "Together these used 70 vCPU-minutes."]}}